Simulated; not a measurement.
{"material": "amorphous Si₀.₇Ba₀.₃O₁.₀₃N₀.₄₄ on monolayer MoSe₂", "family": "amorphous insulators on monolayer channels", "design": {"channel": "MoSe2", "host": "Si", "guest": "Ba", "share": 0.3, "nitrogen": 0.3}, "what": "one periodic stack of amorphous Si₀.₇Ba₀.₃O₁.₀₃N₀.₄₄ and monolayer MoSe₂, with two interfaces", "formula": "Ba16Mo12H8N24O58Se24Si37", "method": "A stack is periodic, with one perfect trigonal prismatic sheet of 12 formula units between the two faces of a film of the insulator. The film was melted and quenched alone by the learned potential PET-MAD, with every mass set to 25 u, and four hydrogens on each face, which extra anions balance (two H₂O in an oxide). Restraints kept it within 21 Å, the anions apart, and each hydrogen on an anion near its face. That potential, with D3's dispersion, laid the sheet on the film and set the stack's height. Then r²SCAN+rVV10 relaxed its atoms for up to about eight steps at Γ, and r²SCAN at one other k-point lined up the sheet and the film's middle by the potentials at their atoms. The insulator's edges are medians over 6 cells of the glass alone, which PET-MAD quenched and r²SCAN relaxed. They are from PBE0 with 1/ε∞ of exact exchange, in one snapshot of PET-MAD's zero-point and 300 K vibrations. The sheet is cut from the 2H crystal, as r²SCAN+rVV10 relaxes that. Its edges are the free sheet's in HSE06, each moved as spin–orbit coupling moves r²SCAN's. The code is our DFT code, but for the crystal, the spin–orbit shifts and the glass's ε∞, which are VASP's.", "check_against_measurements": {"summary": "This method failed its check, against 20 barriers for holes by photoemission on MoS₂ and WS₂ of one or more layers. A change of insulator was 1.31 eV off (root mean square), where 0.5 was allowed and predicting no change gives 1.28. The values were 1.0 eV off, and the worst, one each of TiO₂ and ZnO, 2.5 eV. Three changes of channel on silica were 0.95 eV off, against 0.57. Six conduction edges by internal photoemission were from 0.4 eV too low to 1.4 eV too high. These figures are from before hydrogen was tethered to the anions in the melt. The channel's gap, which the barrier for electrons subtracts, is unchecked, as are the density, the permittivity and the bonds.", "properties": {}}, "caveats": ["The barriers rest on the dipoles of the film's faces, which the potential and the assumed amount of hydrogen set, and the standard errors leave that out. The potential feels no long-range field, and nothing keeps a film unpolarised. So a stack's barriers are for the film's middle, between faces whose own can differ by 2 eV. An insulator that is grown on a sheet may meet it quite differently, and its screening of the sheet's gap isn't included.", "A stack has a gap if r²SCAN gives it over 0.3 eV at its one k-point. The others are averaged in, and the mean is unsound if they are the majority.", "By our own rule, a cell is partly crystallised if its cations' strongest Bragg peak is over half a perfect crystal's. Glassy ones have 0.15 to 0.4 of it, and some lie between.", "The hybrid's gaps of these glasses can miss those of real films by about 2 eV either way. Silica's is 9.9 eV against a measured 8.9 (Afanas'ev and Stesmans, 2000).", "The quick quench leaves defects in some films, such as molecules of water, or silicon with under four anions."], "this_stack": {"electron_barrier_ev": 2.289, "hole_barrier_ev": 1.428, "r2scan_gap_at_one_k_point_ev": 1.496}, "mean_of_all_stacks": {"electron_barrier_ev": 2.381, "hole_barrier_ev": 1.336, "percent_with_a_gap": 68.75}, "partly_crystallised": false, "strongest_bragg_peak_of_the_cations": 0.169, "closest_pair_across_without_hydrogen": {"atoms": "Se–O", "angstrom": 2.89}, "hydrogens_on_no_anion": 0, "oxygens_with_two_or_more_hydrogens": 1, "silicons_with_under_four_anions": 1, "quench_ps": 14.1, "structure_from_learned_potential": {"lattice_angstrom": [[11.46, 0.0, 0.0], [-5.73, 9.924, 0.0], [0.0, 0.0, 27.501]], "sites_fractional": [["Mo", 0.172, 0.6727, 0.063], ["Se", 0.8374, 0.3402, 0.0032], ["Se", 0.8389, 0.3385, 0.1233], ["Mo", 0.3387, 0.006, 0.0635], ["Se", 0.005, 0.6723, 0.0034], ["Se", 0.006, 0.6728, 0.1238], ["Mo", 0.172, 0.1726, 0.0628], ["Se", 0.8396, 0.8373, 0.002], ["Se", 0.8378, 0.8396, 0.1224], ["Mo", 0.3392, 0.5061, 0.0625], ["Se", 0.0067, 0.1734, 0.0017], ["Se", 0.0041, 0.1715, 0.1223], ["Mo", 0.5039, 0.8376, 0.0616], ["Se", 0.1717, 0.5062, 0.0026], ["Se", 0.1715, 0.5045, 0.1222], ["Mo", 0.5058, 0.3399, 0.0637], ["Se", 0.1722, 0.0053, 0.003], ["Se", 0.1721, 0.0069, 0.1237], ["Mo", 0.6715, 0.6719, 0.0625], ["Se", 0.3398, 0.3388, 0.0028], ["Se", 0.3378, 0.3396, 0.1232], ["Mo", 0.8402, 0.0055, 0.0614], ["Se", 0.5051, 0.6713, 0.0016], ["Se", 0.505, 0.6733, 0.1225], ["Mo", 0.6721, 0.1736, 0.0629], ["Se", 0.337, 0.8395, 0.0022], ["Se", 0.3399, 0.839, 0.1228], ["Mo", 0.8388, 0.5063, 0.0635], ["Se", 0.5053, 0.173, 0.0038], ["Se", 0.5056, 0.1726, 0.124], ["Mo", 0.0057, 0.839, 0.0633], ["Se", 0.6728, 0.5051, 0.0033], ["Se", 0.672, 0.5074, 0.1236], ["Mo", 0.0046, 0.3383, 0.0625], ["Se", 0.6719, 0.0068, 0.0019], ["Se", 0.6726, 0.0044, 0.12], ["O", 0.0321, 0.2186, 0.5764], ["Ba", 0.6504, 0.8041, 0.3733], ["Si", 0.1494, 0.1934, 0.8207], ["Si", 0.1455, 0.4067, 0.3908], ["Si", 0.9116, 0.0838, 0.7001], ["O", 0.4345, 0.5981, 0.3285], ["Si", 0.0241, 0.8893, 0.5491], ["O", 0.7215, 0.3848, 0.3103], ["O", 0.5024, 0.0225, 0.8238], ["O", 0.5522, 0.8926, 0.3147], ["N", 0.1585, 0.4894, 0.7373], ["Si", 0.9429, 0.6289, 0.8615], ["O", 0.5188, 0.7941, 0.8087], ["O", 0.7965, 0.5735, 0.4927], ["N", 0.5208, 0.8201, 0.5878], ["O", 0.7772, 0.0749, 0.6748], ["O", 0.1347, 0.4971, 0.3484], ["O", 0.7908, 0.5776, 0.6018], ["O", 0.6806, 0.2881, 0.8526], ["O", 0.02, 0.237, 0.7119], ["Si", 0.6656, 0.1056, 0.7056], ["Si", 0.228, 0.8458, 0.4818], ["Si", 0.99, 0.7567, 0.7197], ["Ba", 0.6718, 0.6743, 0.7695], ["O", 0.1025, 0.0475, 0.5381], ["Ba", 0.9256, 0.3593, 0.8032], ["Si", 0.5858, 0.9504, 0.7992], ["O", 0.8802, 0.8283, 0.5176], ["O", 0.5272, 0.4585, 0.7172], ["O", 0.2067, 0.4958, 0.4405], ["Si", 0.5458, 0.9784, 0.2707], ["O", 0.0021, 0.7942, 0.8672], ["Si", 0.8469, 0.2083, 0.4191], ["Ba", 0.0004, 0.5488, 0.2925], ["N", 0.0011, 0.1798, 0.8283], ["N", 0.4611, 0.1763, 0.5585], ["O", 0.1571, 0.2583, 0.4895], ["N", 0.463, 0.5736, 0.6372], ["O", 0.6565, 0.9821, 0.2312], ["N", 0.2577, 0.9569, 0.4354], ["N", 0.9912, 0.8499, 0.6081], ["Si", 0.4403, 0.4418, 0.6689], ["N", 0.0884, 0.8031, 0.3509], ["O", 0.5881, 0.8489, 0.4967], ["Si", 0.7408, 0.2482, 0.3175], ["O", 0.6124, 0.6048, 0.4351], ["O", 0.2962, 0.3348, 0.2863], ["N", 0.2668, 0.2703, 0.8667], ["N", 0.3354, 0.6335, 0.5202], ["N", 0.7877, 0.055, 0.4458], ["Si", 0.7179, 0.4465, 0.8698], ["Si", 0.6776, 0.2828, 0.4248], ["O", 0.8607, 0.9991, 0.7509], ["O", 0.9856, 0.4648, 0.6568], ["O", 0.3747, 0.0196, 0.3588], ["Si", 0.1935, 0.5781, 0.487], ["O", 0.4546, 0.2351, 0.8124], ["Si", 0.5629, 0.7166, 0.6134], ["Si", 0.8717, 0.0379, 0.8099], ["Ba", 0.3972, 0.4397, 0.4765], ["N", 0.6944, 0.4336, 0.4058], ["Ba", 0.1976, 0.4814, 0.6015], ["O", 0.8809, 0.2836, 0.2937], ["O", 0.8673, 0.9018, 0.8322], ["O", 0.1338, 0.0387, 0.8151], ["O", 0.3986, 0.9414, 0.2521], ["O", 0.2203, 0.2815, 0.7704], ["Ba", 0.386, 0.1575, 0.2786], ["N", 0.0773, 0.804, 0.5116], ["N", 0.7277, 0.2153, 0.3783], ["O", 0.1927, 0.7028, 0.4573], ["O", 0.799, 0.6282, 0.3368], ["O", 0.0598, 0.6108, 0.8382], ["Si", 0.8344, 0.7157, 0.6294], ["O", 0.276, 0.3597, 0.6836], ["O", 0.2942, 0.288, 0.5677], ["O", 0.1843, 0.0784, 0.3577], ["O", 0.5587, 0.1152, 0.6708], ["N", 0.2499, 0.6561, 0.2415], ["O", 0.0402, 0.646, 0.7281], ["O", 0.2731, 0.3771, 0.378], ["N", 0.3731, 0.9086, 0.5191], ["O", 0.2318, 0.6809, 0.6669], ["O", 0.4363, 0.1572, 0.8923], ["Ba", 0.3243, 0.7449, 0.3551], ["N", 0.5039, 0.9364, 0.4233], ["Si", 0.9213, 0.7319, 0.4841], ["Si", 0.0923, 0.9759, 0.6487], ["O", 0.7969, 0.5531, 0.8226], ["O", 0.8991, 0.8921, 0.3513], ["N", 0.5597, 0.432, 0.8795], ["N", 0.5194, 0.1752, 0.4518], ["Si", 0.5271, 0.1635, 0.8449], ["Si", 0.6279, 0.9858, 0.4648], ["O", 0.5798, 0.971, 0.7407], ["N", 0.8498, 0.5232, 0.9071], ["Si", 0.4485, 0.7945, 0.5302], ["O", 0.63, 0.0857, 0.5148], ["Si", 0.4293, 0.0282, 0.4169], ["Si", 0.3659, 0.2098, 0.5961], ["Si", 0.489, 0.0943, 0.5151], ["Si", 0.1015, 0.5637, 0.6942], ["N", 0.0014, 0.2599, 0.3975], ["Ba", 0.795, 0.0101, 0.5663], ["Ba", 0.3584, 0.9085, 0.6272], ["O", 0.9755, 0.8015, 0.7747], ["Si", 0.7332, 0.5764, 0.4375], ["N", 0.8869, 0.7242, 0.4241], ["O", 0.7348, 0.0406, 0.8225], ["Ba", 0.8371, 0.411, 0.5495], ["O", 0.4622, 0.3284, 0.6376], ["Ba", 0.3671, 0.1686, 0.7222], ["O", 0.6091, 0.141, 0.2869], ["Si", 0.4177, 0.2808, 0.8667], ["O", 0.1158, 0.8979, 0.6962], ["O", 0.5215, 0.425, 0.3356], ["N", 0.8444, 0.7004, 0.6906], ["Si", 0.3789, 0.4404, 0.3291], ["Si", 0.9297, 0.7722, 0.3629], ["Si", 0.1725, 0.353, 0.7269], ["Si", 0.1406, 0.2069, 0.5437], ["O", 0.9891, 0.3792, 0.899], ["Ba", 0.0348, 0.1695, 0.3078], ["Si", 0.678, 0.4699, 0.346], ["Ba", 0.03, 0.057, 0.4355], ["Ba", 0.2673, 0.7124, 0.7902], ["O", 0.7253, 0.7745, 0.6168], ["Ba", 0.7383, 0.4196, 0.6789], ["O", 0.8092, 0.3066, 0.4582], ["O", 0.0652, 0.4978, 0.5213], ["Si", 0.0017, 0.8885, 0.8238], ["Si", 0.2064, 0.9562, 0.3733], ["O", 0.7428, 0.2379, 0.7382], ["N", 0.2475, 0.0827, 0.6309], ["O", 0.9856, 0.0254, 0.6664], ["H", 0.3102, 0.6213, 0.2545], ["H", 0.6704, 0.0345, 0.2023], ["H", 0.3072, 0.7609, 0.2408], ["H", 0.2334, 0.6266, 0.206], ["H", 0.2477, 0.3262, 0.8904], ["H", 0.9417, 0.427, 0.9102], ["H", 0.952, 0.296, 0.9169], ["H", 0.5582, 0.4866, 0.9083]]}, "structure_after_r2scan": {"lattice_angstrom": [[11.46, 0.0, 0.0], [-5.73, 9.924, 0.0], [0.0, 0.0, 27.501]], "sites_fractional": [["Mo", 0.2025, 0.65, 0.0689], ["Se", 0.867, 0.3164, 0.0089], ["Se", 0.8684, 0.3158, 0.1292], ["Mo", 0.3687, 0.9826, 0.0688], ["Se", 0.0356, 0.6492, 0.0082], ["Se", 0.0356, 0.6498, 0.1295], ["Mo", 0.2019, 0.1493, 0.0682], ["Se", 0.869, 0.8142, 0.0073], ["Se", 0.8686, 0.8167, 0.1284], ["Mo", 0.3688, 0.4824, 0.0685], ["Se", 0.0362, 0.1509, 0.0071], ["Se", 0.0343, 0.1483, 0.1284], ["Mo", 0.5351, 0.8157, 0.0678], ["Se", 0.202, 0.4833, 0.0082], ["Se", 0.2019, 0.4819, 0.1288], ["Mo", 0.5354, 0.3157, 0.0689], ["Se", 0.2022, 0.9823, 0.008], ["Se", 0.2021, 0.9833, 0.1291], ["Mo", 0.7017, 0.6492, 0.0684], ["Se", 0.3696, 0.3159, 0.008], ["Se", 0.3681, 0.3152, 0.1291], ["Mo", 0.8696, 0.9824, 0.067], ["Se", 0.5349, 0.6484, 0.0077], ["Se", 0.535, 0.6498, 0.1288], ["Mo", 0.7015, 0.1486, 0.0687], ["Se", 0.3677, 0.8161, 0.0079], ["Se", 0.3707, 0.8171, 0.1291], ["Mo", 0.8685, 0.4835, 0.0689], ["Se", 0.5355, 0.1492, 0.0085], ["Se", 0.5351, 0.1487, 0.1296], ["Mo", 0.0356, 0.8159, 0.0686], ["Se", 0.7018, 0.4822, 0.0084], ["Se", 0.7017, 0.4832, 0.1293], ["Mo", 0.035, 0.316, 0.0684], ["Se", 0.7018, 0.9832, 0.0072], ["Se", 0.7039, 0.9807, 0.1272], ["O", 0.0266, 0.2109, 0.5754], ["Ba", 0.6335, 0.8119, 0.3632], ["Si", 0.1497, 0.201, 0.8202], ["Si", 0.1301, 0.4065, 0.3891], ["Si", 0.9093, 0.0913, 0.7003], ["O", 0.4176, 0.6012, 0.3278], ["Si", 0.0179, 0.8951, 0.5469], ["O", 0.7061, 0.3882, 0.3088], ["O", 0.5028, 0.0298, 0.8245], ["O", 0.5079, 0.879, 0.3046], ["N", 0.1573, 0.4977, 0.7366], ["Si", 0.9458, 0.6365, 0.8605], ["O", 0.5175, 0.8003, 0.8081], ["O", 0.776, 0.5821, 0.4908], ["N", 0.5122, 0.8246, 0.5849], ["O", 0.7752, 0.0828, 0.675], ["O", 0.1164, 0.4938, 0.3461], ["O", 0.7848, 0.5869, 0.6006], ["O", 0.6803, 0.297, 0.8519], ["O", 0.0174, 0.2445, 0.7128], ["Si", 0.6639, 0.114, 0.7058], ["Si", 0.2136, 0.8458, 0.48], ["Si", 0.9876, 0.7635, 0.7179], ["Ba", 0.6717, 0.6833, 0.7686], ["O", 0.1095, 0.0518, 0.5343], ["Ba", 0.9265, 0.3666, 0.8029], ["Si", 0.5858, 0.9574, 0.7997], ["O", 0.8737, 0.8415, 0.5154], ["O", 0.5254, 0.4687, 0.7149], ["O", 0.1934, 0.4975, 0.4384], ["Si", 0.5217, 0.9854, 0.265], ["O", 0.0062, 0.8021, 0.8657], ["Si", 0.8328, 0.2109, 0.4176], ["Ba", 0.9842, 0.5487, 0.2893], ["N", 0.0012, 0.1859, 0.8286], ["N", 0.4591, 0.1805, 0.5577], ["O", 0.15, 0.2629, 0.488], ["N", 0.4546, 0.576, 0.6331], ["O", 0.6453, 0.0056, 0.2274], ["N", 0.2438, 0.9553, 0.433], ["N", 0.9836, 0.8599, 0.6062], ["Si", 0.4367, 0.4487, 0.6667], ["N", 0.0741, 0.8059, 0.3481], ["O", 0.5715, 0.8469, 0.4933], ["Si", 0.7235, 0.2504, 0.3159], ["O", 0.6006, 0.6161, 0.4283], ["O", 0.2812, 0.3411, 0.2842], ["N", 0.2681, 0.2794, 0.8661], ["N", 0.3216, 0.6341, 0.5187], ["N", 0.7744, 0.0569, 0.4436], ["Si", 0.7199, 0.4556, 0.8696], ["Si", 0.6637, 0.2871, 0.4232], ["O", 0.8578, 0.006, 0.7511], ["O", 0.9814, 0.4677, 0.6564], ["O", 0.3594, 0.021, 0.3563], ["Si", 0.1789, 0.5772, 0.4857], ["O", 0.4523, 0.2412, 0.8124], ["Si", 0.5545, 0.7219, 0.611], ["Si", 0.8716, 0.0442, 0.8102], ["Ba", 0.3878, 0.4474, 0.4725], ["N", 0.6803, 0.4388, 0.4043], ["Ba", 0.1851, 0.4786, 0.5995], ["O", 0.8596, 0.2809, 0.2895], ["O", 0.8681, 0.908, 0.8319], ["O", 0.1348, 0.0464, 0.8136], ["O", 0.3853, 0.9642, 0.2408], ["O", 0.2205, 0.2906, 0.77], ["Ba", 0.3704, 0.1666, 0.2777], ["N", 0.0617, 0.8013, 0.5099], ["N", 0.7162, 0.2216, 0.3767], ["O", 0.1778, 0.7019, 0.4561], ["O", 0.7838, 0.6322, 0.3349], ["O", 0.0616, 0.6182, 0.8363], ["Si", 0.8282, 0.7248, 0.6283], ["O", 0.2728, 0.3652, 0.6828], ["O", 0.2919, 0.2933, 0.5653], ["O", 0.1699, 0.0817, 0.3568], ["O", 0.5558, 0.122, 0.6709], ["N", 0.2435, 0.6707, 0.2436], ["O", 0.0339, 0.6499, 0.7266], ["O", 0.2583, 0.3778, 0.3762], ["N", 0.3598, 0.91, 0.5168], ["O", 0.2269, 0.6871, 0.6654], ["O", 0.4392, 0.168, 0.893], ["Ba", 0.2997, 0.7407, 0.3576], ["N", 0.4923, 0.9393, 0.4192], ["Si", 0.9068, 0.7377, 0.482], ["Si", 0.0889, 0.983, 0.6471], ["O", 0.7985, 0.5628, 0.8222], ["O", 0.8852, 0.8967, 0.3478], ["N", 0.5621, 0.4409, 0.8794], ["N", 0.5053, 0.1759, 0.4499], ["Si", 0.5268, 0.1712, 0.8448], ["Si", 0.6136, 0.9846, 0.4615], ["O", 0.58, 0.9799, 0.7413], ["N", 0.8539, 0.5299, 0.9062], ["Si", 0.435, 0.7957, 0.528], ["O", 0.6167, 0.0838, 0.5117], ["Si", 0.4156, 0.0296, 0.4141], ["Si", 0.3629, 0.2157, 0.5944], ["Si", 0.4775, 0.0953, 0.5126], ["Si", 0.0981, 0.569, 0.6932], ["N", 0.9869, 0.2599, 0.3962], ["Ba", 0.7843, 0.014, 0.5613], ["Ba", 0.354, 0.9165, 0.6258], ["O", 0.9759, 0.8097, 0.7732], ["Si", 0.7194, 0.5854, 0.434], ["N", 0.8759, 0.7307, 0.4219], ["O", 0.7344, 0.0462, 0.8235], ["Ba", 0.8208, 0.4177, 0.5461], ["O", 0.4579, 0.3338, 0.6362], ["Ba", 0.362, 0.1787, 0.7211], ["O", 0.5876, 0.142, 0.288], ["Si", 0.4193, 0.2902, 0.8671], ["O", 0.1144, 0.9017, 0.6935], ["O", 0.5062, 0.4283, 0.3332], ["N", 0.8414, 0.7102, 0.6894], ["Si", 0.3639, 0.4441, 0.3276], ["Si", 0.9161, 0.7773, 0.3601], ["Si", 0.171, 0.3609, 0.7265], ["Si", 0.1378, 0.2079, 0.5416], ["O", 0.9901, 0.3847, 0.9005], ["Ba", 0.0247, 0.1754, 0.3058], ["Si", 0.6627, 0.4738, 0.3443], ["Ba", 0.0152, 0.0597, 0.4337], ["Ba", 0.2671, 0.7254, 0.7872], ["O", 0.7172, 0.7817, 0.6161], ["Ba", 0.7369, 0.428, 0.6783], ["O", 0.7951, 0.3098, 0.4568], ["O", 0.0508, 0.4946, 0.52], ["Si", 0.0029, 0.8957, 0.8225], ["Si", 0.1922, 0.9585, 0.3711], ["O", 0.7415, 0.2471, 0.7381], ["N", 0.2447, 0.089, 0.6295], ["O", 0.9857, 0.0331, 0.668], ["H", 0.3157, 0.6545, 0.2591], ["H", 0.703, 0.1002, 0.22], ["H", 0.289, 0.7742, 0.2378], ["H", 0.2286, 0.6274, 0.2101], ["H", 0.2385, 0.3172, 0.8937], ["H", 0.9417, 0.4324, 0.9107], ["H", 0.9449, 0.2974, 0.9158], ["H", 0.5601, 0.5075, 0.9032]]}, "definitions": "The barrier for holes is the channel's valence edge less the insulator's, and that for electrons is the insulator's conduction edge less the channel's. By our own rule, the glass's valence edge passes over one filled level for every 20 anions, which in oxides usually puts it 0.2 to 0.7 eV under the highest, and with nitrogen can put it further. Its conduction edge passes over up to as many empty levels that are spread over fewer than ten atoms.", "run_times": ["r²SCAN and HSE06 on the channel in our DFT code, 2 runs (3 to 12 atoms): 10 to 58 s each on 16 vCPUs (AMD EPYC).", "melt, quench and vibrations of the glass with PET-MAD, 6 runs (114 atoms): 2,363 to 2,524 s each on 4 vCPUs (AMD EPYC).", "r²SCAN relaxation of the glass in our DFT code, 6 runs (114 atoms): 222 to 1,171 s each on 16 vCPUs (AMD EPYC, Intel Xeon).", "levels of the glass in our DFT code, once with HSE06 and twice with dielectric-dependent PBE0, 6 runs (114 atoms): 201 to 452 s each on 16 vCPUs (AMD EPYC).", "melt and quench of the film with PET-MAD, 16 runs (143 atoms): 2,017 to 3,082 s each on 4 vCPUs (AMD EPYC).", "relaxation of the sheet on the film with PET-MAD and D3, 16 runs (179 atoms): 481 to 896 s each on 4 vCPUs (AMD EPYC).", "r²SCAN+rVV10 relaxation of the stack in our DFT code, 16 runs (179 atoms): 82 to 290 s each on 16 vCPUs (AMD EPYC, Intel Xeon)."]}